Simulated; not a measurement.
{"material": "amorphous Nb₀.₈Y₀.₂O₂.₃ on Ga₂AsSb", "family": "amorphous insulators on silicon, germanium and other cubic channels", "design": {"channel": "Ga2AsSb", "host": "Nb", "guest": "Y", "share": 0.2, "nitrogen": 0}, "what": "one periodic stack of amorphous Nb₀.₈Y₀.₂O₂.₃ and Ga₂AsSb(001), with two interfaces", "formula": "Ga48Nb32Y8As20O104Sb20", "method": "A stack is periodic, with two abrupt interfaces on Ga₂AsSb(001), and has no native oxide, interlayer, hydrogen or fixed charge. Both of the channel's faces end in Ga. The insulator has just enough extra anions to take the electrons of the faces' cut bonds. The channel is an unstrained, ordered cell of eight atoms, and not a random alloy. The insulator was melted and quenched between the faces by the learned potential PET-MAD, with every mass set to 25 u, under restraints that keep the channel whole, its back bonds free of anions, the anions apart and the film unpolarised. Then r²SCAN relaxed it for up to about eight steps at one k-point, with the channel's inner planes held, and lined up the two sides by the potentials at their atoms. The insulator's edges are medians over 6 cells of the glass alone, which PET-MAD quenched and r²SCAN relaxed. They are from PBE0 with 1/ε∞ of exact exchange, in one snapshot of PET-MAD's zero-point and 300 K vibrations. The channel's edges are HSE06's at r²SCAN's lattice, with the valence edge raised as spin–orbit coupling raises r²SCAN's. The code is our DFT code, but for the channel's lattice and spin–orbit shift and the glass's ε∞, which are VASP's.", "check_against_measurements": {"summary": "This method failed its check, against internal photoemission from one group on 12 channels and photoemission from seven groups on silicon. Between channels, a change in the insulator's conduction edge over the channel's valence edge was 0.68 eV off (root mean square), where 0.5 was allowed and predicting no change gives 0.70. A change of insulator was 0.69 eV off for electrons, against 0.64, and 0.87 for holes, against 0.92. Without silica, both were about twice as far off as predicting no change. Against internal photoemission, the conduction edges of insulators other than silica lay 0.5 eV too low on silicon, on average, and 0.5 eV too high on germanium. Barriers for holes were 0.7 eV too high on average, and Al₂O₃'s and HfO₂'s on silicon 0.9 to 2.3 eV too high. Nine of the alloy channels weren't compared, SiGe among them. The channel's gap, which the barrier for electrons subtracts, is unchecked, as are the density, the permittivity and the bonds.", "properties": {}}, "caveats": ["The potential feels no long-range field, and it sets where the ions near the interface end up, and so the interface's dipole. Melting eight pairs again in r²SCAN moved their mean barriers by up to 0.7 eV, and the standard errors leave that out.", "A stack has a gap if r²SCAN gives it over 0.3 eV at its one k-point. The others are averaged in, and the mean is unsound if they are the majority.", "By our own rule, a cell is partly crystallised if its cations' strongest Bragg peak is over half a perfect crystal's. Glassy ones have 0.15 to 0.4 of it, and some lie between.", "The hybrid's gaps of these glasses can miss those of real films by about 2 eV either way. Silica's is 9.9 eV against a measured 8.9 (Afanas'ev and Stesmans, 2000)."], "this_stack": {"electron_barrier_ev": 0.649, "hole_barrier_ev": 4.249, "r2scan_gap_at_one_k_point_ev": 0.49}, "mean_of_all_stacks": {"electron_barrier_ev": 1.167, "hole_barrier_ev": 3.73, "percent_with_a_gap": 100.0}, "partly_crystallised": false, "strongest_bragg_peak_of_the_cations": 0.269, "mean_atom_of_the_channel_faces": {"bonds_to_insulator_anions": 1.938, "bonds_to_insulator_cations": 0.0, "bonds_along_the_face": 0.0, "share_with_under_four_bonds": 0.062}, "largest_force_left_ev_angstrom": 0.441, "quench_ps": 14.1, "structure_from_learned_potential": {"lattice_angstrom": [[11.814, 0.0, 0.0], [0.0, 11.814, 0.0], [0.0, 0.0, 36.493]], "sites_fractional": [["Ga", 0.042, 0.0256, 0.4112], ["Ga", 0.2219, 0.2443, 0.4091], ["Ga", 0.0281, 0.5267, 0.4094], ["Ga", 0.2189, 0.7358, 0.4049], ["Ga", 0.5481, 0.0187, 0.4127], ["Ga", 0.7132, 0.2286, 0.3924], ["Ga", 0.5424, 0.5252, 0.4048], ["Ga", 0.7184, 0.7394, 0.3959], ["As", 0.121, 0.3785, 0.3671], ["Sb", 0.3789, 0.1231, 0.3729], ["As", 0.1249, 0.881, 0.3663], ["Sb", 0.3742, 0.6222, 0.3675], ["As", 0.6224, 0.3839, 0.3608], ["Sb", 0.8847, 0.1184, 0.3668], ["As", 0.6157, 0.8829, 0.3622], ["Sb", 0.8779, 0.6214, 0.3647], ["Ga", 0.0085, 0.2525, 0.3255], ["Ga", 0.2481, 0.0038, 0.3269], ["Ga", 0.0089, 0.7523, 0.3252], ["Ga", 0.2404, 0.4995, 0.3258], ["Ga", 0.5012, 0.2443, 0.3255], ["Ga", 0.7421, 0.0008, 0.3243], ["Ga", 0.5015, 0.7487, 0.3248], ["Ga", 0.7458, 0.5024, 0.3226], ["As", 0.125, 0.125, 0.2833], ["Sb", 0.375, 0.375, 0.2833], ["As", 0.125, 0.625, 0.2833], ["Sb", 0.375, 0.875, 0.2833], ["As", 0.625, 0.125, 0.2833], ["Sb", 0.875, 0.375, 0.2833], ["As", 0.625, 0.625, 0.2833], ["Sb", 0.875, 0.875, 0.2833], ["Ga", 0.0087, 0.0, 0.2428], ["Ga", 0.2413, 0.25, 0.2428], ["Ga", 0.0087, 0.5, 0.2428], ["Ga", 0.2413, 0.75, 0.2428], ["Ga", 0.5087, 0.0, 0.2428], ["Ga", 0.7413, 0.25, 0.2428], ["Ga", 0.5087, 0.5, 0.2428], ["Ga", 0.7413, 0.75, 0.2428], ["As", 0.125, 0.375, 0.2023], ["Sb", 0.375, 0.125, 0.2023], ["As", 0.125, 0.875, 0.2023], ["Sb", 0.375, 0.625, 0.2023], ["As", 0.625, 0.375, 0.2023], ["Sb", 0.875, 0.125, 0.2023], ["As", 0.625, 0.875, 0.2023], ["Sb", 0.875, 0.625, 0.2023], ["Ga", 0.0087, 0.25, 0.1619], ["Ga", 0.2413, 0.0, 0.1619], ["Ga", 0.0087, 0.75, 0.1619], ["Ga", 0.2413, 0.5, 0.1619], ["Ga", 0.5087, 0.25, 0.1619], ["Ga", 0.7413, 0.0, 0.1619], ["Ga", 0.5087, 0.75, 0.1619], ["Ga", 0.7413, 0.5, 0.1619], ["As", 0.125, 0.125, 0.1214], ["Sb", 0.375, 0.375, 0.1214], ["As", 0.125, 0.625, 0.1214], ["Sb", 0.375, 0.875, 0.1214], ["As", 0.625, 0.125, 0.1214], ["Sb", 0.875, 0.375, 0.1214], ["As", 0.625, 0.625, 0.1214], ["Sb", 0.875, 0.875, 0.1214], ["Ga", 0.0025, 0.0045, 0.0815], ["Ga", 0.2435, 0.2463, 0.0833], ["Ga", 0.0121, 0.4999, 0.0816], ["Ga", 0.2377, 0.7505, 0.0781], ["Ga", 0.507, 0.0015, 0.0812], ["Ga", 0.7325, 0.2582, 0.0801], ["Ga", 0.5018, 0.5069, 0.08], ["Ga", 0.7392, 0.7514, 0.0819], ["As", 0.1369, 0.375, 0.044], ["Sb", 0.3658, 0.1201, 0.0416], ["As", 0.1128, 0.8815, 0.0402], ["Sb", 0.3656, 0.6183, 0.0338], ["As", 0.6196, 0.39, 0.0395], ["Sb", 0.8571, 0.1206, 0.0413], ["As", 0.6211, 0.8763, 0.0431], ["Sb", 0.8735, 0.6237, 0.0439], ["Ga", 0.0192, 0.2373, 0.0139], ["Ga", 0.2093, 0.0216, 0.0008], ["Ga", 0.9648, 0.7805, 0.0046], ["Ga", 0.2733, 0.4436, 0.9946], ["Ga", 0.4927, 0.2608, 0.0061], ["Ga", 0.7534, 0.97, 0.9991], ["Ga", 0.523, 0.7419, 0.002], ["Ga", 0.721, 0.542, 0.9996], ["O", 0.6774, 0.9773, 0.809], ["O", 0.5454, 0.9185, 0.6793], ["O", 0.7102, 0.2262, 0.8047], ["O", 0.5265, 0.5779, 0.711], ["O", 0.2155, 0.4258, 0.7894], ["O", 0.9811, 0.7497, 0.4916], ["Nb", 0.5683, 0.9943, 0.5983], ["Nb", 0.3201, 0.1015, 0.8488], ["Nb", 0.5766, 0.8777, 0.7816], ["O", 0.1482, 0.9433, 0.7668], ["O", 0.3278, 0.9704, 0.7167], ["O", 0.5039, 0.4206, 0.6416], ["O", 0.581, 0.2461, 0.6959], ["Nb", 0.9034, 0.6111, 0.4885], ["O", 0.4769, 0.0779, 0.8405], ["O", 0.864, 0.0948, 0.8596], ["O", 0.2729, 0.6032, 0.738], ["Nb", 0.1538, 0.7599, 0.8346], ["O", 0.0922, 0.7199, 0.8831], ["Nb", 0.6342, 0.1773, 0.9365], ["O", 0.3888, 0.3418, 0.9765], ["O", 0.5719, 0.0133, 0.746], ["Nb", 0.9557, 0.707, 0.9137], ["O", 0.3443, 0.5786, 0.4858], ["O", 0.2194, 0.4449, 0.9482], ["Nb", 0.0597, 0.2064, 0.9333], ["O", 0.3246, 0.755, 0.9088], ["O", 0.2765, 0.946, 0.963], ["O", 0.6684, 0.4156, 0.7542], ["O", 0.4224, 0.4654, 0.7778], ["O", 0.6446, 0.5186, 0.8295], ["O", 0.7559, 0.1743, 0.7314], ["O", 0.1004, 0.4578, 0.8568], ["O", 0.9697, 0.2964, 0.9693], ["O", 0.2137, 0.2243, 0.925], ["O", 0.4166, 0.3507, 0.5134], ["Nb", 0.1133, 0.8332, 0.6512], ["O", 0.2727, 0.8496, 0.839], ["Nb", 0.7276, 0.6498, 0.5633], ["O", 0.1707, 0.6988, 0.7874], ["O", 0.2295, 0.7442, 0.5314], ["O", 0.1447, 0.7873, 0.6968], ["Nb", 0.3308, 0.7319, 0.491], ["O", 0.1259, 0.5501, 0.5692], ["Nb", 0.4503, 0.2979, 0.6736], ["O", 0.8079, 0.1785, 0.9323], ["O", 0.5008, 0.2197, 0.7664], ["O", 0.279, 0.3319, 0.4465], ["O", 0.4166, 0.9068, 0.7753], ["O", 0.6138, 0.5565, 0.5843], ["Nb", 0.2913, 0.5607, 0.7913], ["O", 0.1728, 0.9753, 0.6478], ["O", 0.5951, 0.6854, 0.8806], ["O", 0.9555, 0.5036, 0.4557], ["O", 0.4646, 0.7983, 0.5068], ["O", 0.1884, 0.742, 0.6159], ["Nb", 0.3751, 0.5674, 0.6996], ["O", 0.7344, 0.9085, 0.8807], ["O", 0.4838, 0.2328, 0.9209], ["Nb", 0.3485, 0.32, 0.92], ["Nb", 0.8738, 0.8576, 0.4664], ["O", 0.0268, 0.8664, 0.828], ["Nb", 0.8539, 0.1844, 0.8186], ["O", 0.9885, 0.5471, 0.9093], ["O", 0.3608, 0.4504, 0.8951], ["O", 0.6723, 0.3279, 0.9467], ["Nb", 0.8334, 0.3536, 0.9359], ["O", 0.8355, 0.567, 0.5349], ["O", 0.1248, 0.6339, 0.4256], ["Y", 0.6562, 0.7954, 0.9266], ["Nb", 0.6023, 0.987, 0.8563], ["O", 0.3588, 0.3983, 0.7049], ["Nb", 0.6514, 0.2638, 0.7552], ["Nb", 0.4828, 0.5603, 0.6164], ["Y", 0.6685, 0.0727, 0.6898], ["O", 0.878, 0.5782, 0.8416], ["O", 0.5534, 0.9555, 0.4611], ["O", 0.6527, 0.1083, 0.888], ["Nb", 0.0668, 0.0, 0.8032], ["O", 0.9466, 0.0972, 0.7865], ["O", 0.3754, 0.5853, 0.5786], ["Y", 0.1904, 0.549, 0.8989], ["O", 0.6368, 0.1404, 0.4226], ["Nb", 0.412, 0.0621, 0.7507], ["Y", 0.3359, 0.3115, 0.7618], ["Y", 0.4264, 0.7218, 0.8549], ["Y", 0.3406, 0.0351, 0.661], ["O", 0.6197, 0.6484, 0.4192], ["Nb", 0.7165, 0.638, 0.8479], ["O", 0.6608, 0.7617, 0.5367], ["O", 0.957, 0.8202, 0.6434], ["O", 0.2633, 0.6174, 0.8442], ["O", 0.5309, 0.6875, 0.6413], ["O", 0.1094, 0.1363, 0.9857], ["O", 0.8011, 0.6876, 0.9025], ["O", 0.3933, 0.7459, 0.6992], ["O", 0.5801, 0.1452, 0.9837], ["O", 0.0003, 0.0739, 0.9175], ["O", 0.9789, 0.9644, 0.4539], ["O", 0.3241, 0.2419, 0.8666], ["O", 0.4269, 0.958, 0.6131], ["O", 0.5177, 0.9092, 0.8983], ["O", 0.4895, 0.8291, 0.961], ["Nb", 0.3728, 0.8909, 0.9266], ["O", 0.3197, 0.0104, 0.8913], ["O", 0.341, 0.5706, 0.6505], ["O", 0.2837, 0.7976, 0.4488], ["O", 0.807, 0.7102, 0.6008], ["O", 0.9217, 0.3204, 0.8283], ["O", 0.984, 0.3119, 0.9026], ["O", 0.4275, 0.668, 0.7971], ["O", 0.5145, 0.4394, 0.4458], ["O", 0.3847, 0.2044, 0.6409], ["O", 0.8031, 0.4195, 0.8913], ["O", 0.7607, 0.9189, 0.4973], ["O", 0.6131, 0.1045, 0.6293], ["Y", 0.5803, 0.5746, 0.7727], ["O", 0.8068, 0.8469, 0.422], ["O", 0.3704, 0.1757, 0.7121], ["Nb", 0.7931, 0.8313, 0.6432], ["O", 0.5959, 0.7696, 0.742], ["O", 0.0103, 0.7146, 0.9606], ["Nb", 0.9485, 0.45, 0.8626], ["O", 0.131, 0.1362, 0.4275], ["O", 0.7198, 0.7454, 0.6774], ["O", 0.6738, 0.8825, 0.6093], ["O", 0.8196, 0.4747, 0.9676], ["O", 0.6375, 0.6581, 0.9788], ["O", 0.3184, 0.1265, 0.7885], ["Nb", 0.2273, 0.6515, 0.5747], ["Nb", 0.3832, 0.4177, 0.473], ["O", 0.9181, 0.8804, 0.9142], ["O", 0.7889, 0.6856, 0.4688], ["O", 0.5247, 0.8571, 0.8315], ["O", 0.8396, 0.8497, 0.9877], ["Nb", 0.551, 0.7682, 0.6894], ["O", 0.1543, 0.0793, 0.8361], ["O", 0.7987, 0.9673, 0.6668], ["Y", 0.2668, 0.8091, 0.7424], ["Nb", 0.8374, 0.0129, 0.9072], ["Nb", 0.5993, 0.8986, 0.5053], ["O", 0.6821, 0.7261, 0.8068], ["O", 0.5721, 0.0004, 0.5437], ["O", 0.7173, 0.9942, 0.9483]]}, "structure_after_r2scan": {"lattice_angstrom": [[11.814, 0.0, 0.0], [0.0, 11.814, 0.0], [0.0, 0.0, 36.493]], "sites_fractional": [["Ga", 0.0489, 0.0134, 0.4077], ["Ga", 0.2248, 0.2386, 0.4065], ["Ga", 0.0447, 0.5239, 0.4116], ["Ga", 0.2267, 0.7417, 0.3993], ["Ga", 0.5574, 0.0141, 0.4079], ["Ga", 0.7195, 0.233, 0.3904], ["Ga", 0.5482, 0.5205, 0.4042], ["Ga", 0.7255, 0.7345, 0.397], ["As", 0.1262, 0.3783, 0.3666], ["Sb", 0.3823, 0.1197, 0.3718], ["As", 0.1291, 0.8807, 0.3617], ["Sb", 0.38, 0.6191, 0.3667], ["As", 0.6269, 0.3849, 0.3591], ["Sb", 0.8877, 0.1166, 0.3673], ["As", 0.6261, 0.8773, 0.3609], ["Sb", 0.8842, 0.6158, 0.3675], ["Ga", 0.0088, 0.2527, 0.3256], ["Ga", 0.2508, 0.0073, 0.3249], ["Ga", 0.0068, 0.7481, 0.325], ["Ga", 0.2423, 0.5002, 0.3251], ["Ga", 0.5022, 0.2444, 0.3252], ["Ga", 0.7459, 0.0035, 0.3237], ["Ga", 0.5042, 0.7486, 0.3242], ["Ga", 0.7509, 0.5065, 0.3224], ["As", 0.125, 0.125, 0.2833], ["Sb", 0.375, 0.375, 0.2833], ["As", 0.125, 0.625, 0.2833], ["Sb", 0.375, 0.875, 0.2833], ["As", 0.625, 0.125, 0.2833], ["Sb", 0.875, 0.375, 0.2833], ["As", 0.625, 0.625, 0.2833], ["Sb", 0.875, 0.875, 0.2833], ["Ga", 0.0087, 0.0, 0.2428], ["Ga", 0.2413, 0.25, 0.2428], ["Ga", 0.0087, 0.5, 0.2428], ["Ga", 0.2413, 0.75, 0.2428], ["Ga", 0.5087, 0.0, 0.2428], ["Ga", 0.7413, 0.25, 0.2428], ["Ga", 0.5087, 0.5, 0.2428], ["Ga", 0.7413, 0.75, 0.2428], ["As", 0.125, 0.375, 0.2023], ["Sb", 0.375, 0.125, 0.2023], ["As", 0.125, 0.875, 0.2023], ["Sb", 0.375, 0.625, 0.2023], ["As", 0.625, 0.375, 0.2023], ["Sb", 0.875, 0.125, 0.2023], ["As", 0.625, 0.875, 0.2023], ["Sb", 0.875, 0.625, 0.2023], ["Ga", 0.0087, 0.25, 0.1619], ["Ga", 0.2413, 0.0, 0.1619], ["Ga", 0.0087, 0.75, 0.1619], ["Ga", 0.2413, 0.5, 0.1619], ["Ga", 0.5087, 0.25, 0.1619], ["Ga", 0.7413, 0.0, 0.1619], ["Ga", 0.5087, 0.75, 0.1619], ["Ga", 0.7413, 0.5, 0.1619], ["As", 0.125, 0.125, 0.1214], ["Sb", 0.375, 0.375, 0.1214], ["As", 0.125, 0.625, 0.1214], ["Sb", 0.375, 0.875, 0.1214], ["As", 0.625, 0.125, 0.1214], ["Sb", 0.875, 0.375, 0.1214], ["As", 0.625, 0.625, 0.1214], ["Sb", 0.875, 0.875, 0.1214], ["Ga", 0.003, 0.004, 0.082], ["Ga", 0.2462, 0.2433, 0.0824], ["Ga", 0.0143, 0.4976, 0.0816], ["Ga", 0.2373, 0.75, 0.0781], ["Ga", 0.5082, 0.9999, 0.0809], ["Ga", 0.7355, 0.2545, 0.0798], ["Ga", 0.5025, 0.5056, 0.0797], ["Ga", 0.7431, 0.7483, 0.0826], ["As", 0.1377, 0.371, 0.0418], ["Sb", 0.3681, 0.116, 0.0393], ["As", 0.1078, 0.8799, 0.0396], ["Sb", 0.3662, 0.6179, 0.0327], ["As", 0.6221, 0.386, 0.0389], ["Sb", 0.8592, 0.1144, 0.0393], ["As", 0.6274, 0.8736, 0.0425], ["Sb", 0.8752, 0.6206, 0.0434], ["Ga", 0.0221, 0.2299, 0.012], ["Ga", 0.2129, 0.0104, 0.9997], ["Ga", 0.9615, 0.7759, 0.003], ["Ga", 0.2771, 0.4419, 0.9939], ["Ga", 0.4972, 0.2576, 0.0046], ["Ga", 0.759, 0.96, 0.9966], ["Ga", 0.5338, 0.7333, 0.0034], ["Ga", 0.7255, 0.5323, 1.0], ["O", 0.6713, 0.9841, 0.8074], ["O", 0.5722, 0.9137, 0.6761], ["O", 0.7343, 0.2094, 0.7943], ["O", 0.5609, 0.591, 0.7115], ["O", 0.2409, 0.4437, 0.7899], ["O", 0.0095, 0.7506, 0.5013], ["Nb", 0.5672, 0.9817, 0.5914], ["Nb", 0.3477, 0.102, 0.8634], ["Nb", 0.564, 0.9044, 0.7759], ["O", 0.153, 0.9545, 0.7524], ["O", 0.3392, 0.9729, 0.7024], ["O", 0.5104, 0.4215, 0.6344], ["O", 0.5734, 0.2328, 0.6864], ["Nb", 0.9628, 0.5983, 0.4967], ["O", 0.4683, 0.0525, 0.8362], ["O", 0.8545, 0.0898, 0.856], ["O", 0.2816, 0.6201, 0.7358], ["Nb", 0.1892, 0.785, 0.8364], ["O", 0.1034, 0.7392, 0.879], ["Nb", 0.6372, 0.1744, 0.9348], ["O", 0.3938, 0.3434, 0.9761], ["O", 0.5652, 0.0417, 0.7416], ["Nb", 0.9762, 0.7157, 0.9138], ["O", 0.3414, 0.5801, 0.4788], ["O", 0.2317, 0.4421, 0.9453], ["Nb", 0.0728, 0.2051, 0.932], ["O", 0.3387, 0.7287, 0.9129], ["O", 0.2787, 0.9138, 0.965], ["O", 0.6654, 0.386, 0.7479], ["O", 0.4271, 0.4843, 0.7566], ["O", 0.658, 0.4636, 0.8295], ["O", 0.7553, 0.1677, 0.7201], ["O", 0.1332, 0.4539, 0.8584], ["O", 0.9717, 0.2872, 0.967], ["O", 0.2225, 0.2286, 0.9182], ["O", 0.4092, 0.3528, 0.5116], ["Nb", 0.1145, 0.823, 0.6395], ["O", 0.3101, 0.861, 0.8504], ["Nb", 0.7334, 0.6365, 0.5583], ["O", 0.2165, 0.7315, 0.7868], ["O", 0.2662, 0.7617, 0.5255], ["O", 0.1637, 0.7766, 0.6833], ["Nb", 0.353, 0.7348, 0.4819], ["O", 0.1114, 0.5697, 0.5397], ["Nb", 0.4498, 0.2978, 0.6638], ["O", 0.808, 0.1784, 0.9242], ["O", 0.481, 0.2263, 0.758], ["O", 0.2791, 0.3308, 0.4432], ["O", 0.4034, 0.9243, 0.7675], ["O", 0.6065, 0.565, 0.58], ["Nb", 0.3094, 0.5807, 0.7892], ["O", 0.1623, 0.9685, 0.634], ["O", 0.6204, 0.6497, 0.8831], ["O", 0.0126, 0.4957, 0.462], ["O", 0.4959, 0.7822, 0.494], ["O", 0.1685, 0.7293, 0.6004], ["Nb", 0.4052, 0.5673, 0.7058], ["O", 0.742, 0.9038, 0.8784], ["O", 0.4955, 0.2472, 0.9236], ["Nb", 0.3595, 0.3355, 0.9194], ["Nb", 0.8958, 0.8338, 0.4675], ["O", 0.0904, 0.9068, 0.82], ["Nb", 0.8728, 0.1837, 0.8165], ["O", 0.0198, 0.557, 0.908], ["O", 0.3826, 0.4673, 0.8954], ["O", 0.683, 0.3275, 0.9448], ["Nb", 0.8394, 0.3558, 0.9345], ["O", 0.8477, 0.5543, 0.5333], ["O", 0.1259, 0.65, 0.4212], ["Y", 0.6774, 0.7748, 0.9275], ["Nb", 0.6069, 0.9624, 0.8559], ["O", 0.3653, 0.4013, 0.6956], ["Nb", 0.6478, 0.2356, 0.7489], ["Nb", 0.4767, 0.5666, 0.6152], ["Y", 0.6768, 0.072, 0.6764], ["O", 0.9043, 0.5617, 0.8408], ["O", 0.5818, 0.9547, 0.4564], ["O", 0.6233, 0.0898, 0.888], ["Nb", 0.131, 0.0364, 0.7929], ["O", 0.9926, 0.1183, 0.788], ["O", 0.357, 0.5821, 0.5788], ["Y", 0.2153, 0.5672, 0.8995], ["O", 0.6282, 0.1468, 0.4163], ["Nb", 0.3967, 0.0755, 0.7389], ["Y", 0.3279, 0.3253, 0.7514], ["Y", 0.4563, 0.7064, 0.8598], ["Y", 0.3205, 0.0497, 0.6487], ["O", 0.6232, 0.6443, 0.4194], ["Nb", 0.7347, 0.5771, 0.8517], ["O", 0.6799, 0.7438, 0.5276], ["O", 0.9594, 0.8068, 0.6388], ["O", 0.2768, 0.6328, 0.8432], ["O", 0.5439, 0.6908, 0.6395], ["O", 0.1178, 0.1315, 0.9816], ["O", 0.8265, 0.6825, 0.9053], ["O", 0.4166, 0.7437, 0.6999], ["O", 0.5904, 0.1437, 0.9822], ["O", 0.0076, 0.0822, 0.9113], ["O", 0.0008, 0.9307, 0.4482], ["O", 0.3654, 0.2537, 0.8684], ["O", 0.4246, 0.9572, 0.609], ["O", 0.5244, 0.8636, 0.8925], ["O", 0.5079, 0.8276, 0.9617], ["Nb", 0.3852, 0.8687, 0.9309], ["O", 0.3627, 0.0182, 0.9067], ["O", 0.3662, 0.5751, 0.6548], ["O", 0.3016, 0.806, 0.4414], ["O", 0.8118, 0.7072, 0.5948], ["O", 0.9298, 0.3192, 0.8304], ["O", 0.992, 0.3177, 0.9027], ["O", 0.4584, 0.6237, 0.8051], ["O", 0.517, 0.4322, 0.4443], ["O", 0.3829, 0.2127, 0.6289], ["O", 0.8164, 0.4378, 0.8912], ["O", 0.7879, 0.9108, 0.4979], ["O", 0.6206, 0.0992, 0.6175], ["Y", 0.6079, 0.5464, 0.7757], ["O", 0.7994, 0.8341, 0.4282], ["O", 0.3554, 0.1838, 0.6995], ["Nb", 0.7965, 0.8231, 0.6362], ["O", 0.6115, 0.7963, 0.7429], ["O", 0.0323, 0.7235, 0.9603], ["Nb", 0.9827, 0.4472, 0.8654], ["O", 0.1304, 0.1306, 0.4232], ["O", 0.7392, 0.7443, 0.6753], ["O", 0.6664, 0.8669, 0.6037], ["O", 0.8297, 0.4725, 0.9673], ["O", 0.6415, 0.6475, 0.9775], ["O", 0.278, 0.1358, 0.7689], ["Nb", 0.2227, 0.6512, 0.5596], ["Nb", 0.3822, 0.4159, 0.47], ["O", 0.931, 0.8861, 0.9121], ["O", 0.857, 0.6632, 0.4663], ["O", 0.5351, 0.8356, 0.8226], ["O", 0.8324, 0.8321, 0.9813], ["Nb", 0.5723, 0.7647, 0.6875], ["O", 0.2124, 0.0868, 0.8362], ["O", 0.8082, 0.969, 0.6518], ["Y", 0.267, 0.8173, 0.7315], ["Nb", 0.845, 0.014, 0.9052], ["Nb", 0.6261, 0.8892, 0.4989], ["O", 0.7147, 0.6628, 0.8108], ["O", 0.5772, 0.9813, 0.5377], ["O", 0.7284, 0.994, 0.9455]]}, "definitions": "The barrier for holes is the channel's valence edge less the insulator's, and that for electrons is the insulator's conduction edge less the channel's. By our own rule, the glass's valence edge passes over one filled level for every 20 anions, which in oxides usually puts it 0.2 to 0.7 eV under the highest, and with nitrogen can put it further. Its conduction edge passes over up to as many empty levels that are spread over fewer than ten atoms.", "run_times": ["r²SCAN and HSE06 on the channel's crystal in our DFT code (8 atoms): 91 s on 16 vCPUs (AMD EPYC).", "melt, quench and vibrations of the glass with PET-MAD, 6 runs (99 atoms): 2,454 to 2,585 s each on 4 vCPUs (AMD EPYC).", "r²SCAN relaxation of the glass in our DFT code, 6 runs (99 atoms): 217 to 1,347 s each on 16 vCPUs (AMD EPYC, Intel Xeon).", "levels of the glass in our DFT code, once with HSE06 and twice with dielectric-dependent PBE0, 6 runs (99 atoms): 314 to 1,065 s each on 16 vCPUs (AMD EPYC, Intel Xeon).", "melt and quench of the insulator on the channel with PET-MAD, 10 runs (232 atoms): 1,134 to 1,478 s each on 16 vCPUs (AMD EPYC).", "r²SCAN relaxation of the stack in our DFT code, 10 runs (232 atoms): 359 to 1,336 s each on 16 vCPUs (AMD EPYC, Intel Xeon)."]}